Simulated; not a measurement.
{"formula": "Ni3AsS", "space_group": "Pmc2_1", "property": "plasma frequency and Fermi velocity", "method": {"name": "r²SCAN", "program": "The DFT code and BoltzTraP2 26.3.1", "known_error": "In our tests on 28 metals, its plasma frequencies missed the measured ones by 13% in the median and were mostly too high, most of all in the magnets Fe and FeSn, at 1.7 and 2.6 times the measured."}, "notes": ["BoltzTraP2 interpolated the bands from 630 irreducible k-points. The sums over the Fermi surface are at 300 K, without spin–orbit coupling. The plasma frequency is Drude's, unscreened. All electrons are taken to have one mean free path λ, which isn't calculated. Correlations that make electrons heavier are left out."], "structure": {"cell": {"a": 3.645, "b": 6.471, "c": 5.835}, "sites": [["Ni", "2a", 0, 0.0876, 0], ["Ni", "2a", 0, 0.3178, 0.4043], ["Ni", "2b", 0.5, 0.1955, 0.672], ["As", "2b", 0.5, 0.1469, 0.2652], ["S", "2a", 0, 0.3646, 0.7763]], "relaxed_in": "r²SCAN", "starting_structure": "a calculated one from the Alexandria database"}, "values": {"plasma_frequency_eV": 3.12, "rms_fermi_velocity_1e5_m_per_s": 2.63, "resistivity_times_mean_free_path_1e-16_ohm_m2": 15.2, "lowest_plasma_frequency_eV": 2.35, "highest_plasma_frequency_eV": 4.1, "resistivity_times_mean_free_path_along_best_axis_1e-16_ohm_m2": 9.59, "resistivity_times_mean_free_path_along_worst_axis_1e-16_ohm_m2": 27.8}, "ground_state": {"method": "r²SCAN", "program": "dft", "energy_above_hull_meV_per_atom": 42, "magnetic_order": "none"}, "notes_on_the_results": {"notes": ["The plasma frequency is 4.10 eV along a, 2.64 along c and 2.35 along b, with a root mean square of 3.12. On their own k-mesh, these sums have 0.74 states per eV and atom at the Fermi level.", "The resistivity times λ is 9.59 × 10⁻¹⁶ Ω m² along a, 17.6 along c and 27.8 along b, with a harmonic mean of 15.2."]}, "run_times": {"this_property": ["r²SCAN single point with band energies (10 atoms, 320 k-points, bands at 105 k-points): 35 s on 4 vCPUs (AMD EPYC).", "r²SCAN single point with band energies, 4 runs (10 atoms, 320 k-points): from 16 s (bands at 630 k-points) to 23 s (bands at 320 k-points) on 16 vCPUs (AMD EPYC), summing to 79 s.", "BoltzTraP2, band interpolation and Boltzmann transport, 3 runs (10 atoms, 6 bands): from 4 s (105 irreducible k-points) to 6 s (630 irreducible k-points) on 4 vCPUs (AMD EPYC), summing to 14 s.", "Together these used 24 vCPU-minutes."]}}